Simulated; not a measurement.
{"material": "amorphous Si₄O₅N₂", "defect": "interstitial H", "method": "These results are calculated by density functional theory, in the hybrid HSE06 unless a key names another functional. The film is modelled by 6 periodic cells, with no surface, which were chosen from 32 for a low energy, a wide gap and few dangling bonds. First learned NEP potentials quenched them from the melt at about 4 K/ps and a chosen density, with springs against gas molecules, and the learned PET-MAD-S 1.6 annealed those. r²SCAN then aged each by keeping whichever of over 100 local disturbances lowered it, and r²SCAN+rVV10 relaxed it to zero stress. Plain r²SCAN then relaxed its atoms once more. Each site is a random hollow of a cell. The film only relaxes about the defect, and isn't melted or annealed with it, so an impurity that was there during growth may be bonded otherwise. The search can move the defect by a bond or more, and to another place at each charge. Our plane-wave PAW DFT code relaxed each charge at fixed volume and spin, first in r²SCAN (500 eV) from distorted starts and from the neighbouring charges' structures, and then in HSE06 (450 eV) from the best of those, at the k-point (¼, ¼, ¼), with Γ too for the band edges. Spin–orbit coupling and zero-point motion are left out. Charged cells have Kumagai and Oba's correction, and vertical levels that of Gake et al., both in our own code, with the film's dielectric constants from perturbation theory in r²SCAN, at Γ in one to three of its cells.", "known_error": "In our tests, mostly on vacancies, H and main-group guests in oxides and nitrides, a site's thermodynamic level in HSE06 moved by 0.05 eV in VASP at the same structures (root mean square), by 0.2 in a cell four times as large, and by 0.2 with 60% more starts, which moved a mean of six sites by 0.1. Most hardly moved, and a few by 1 eV or more. Those starts moved HSE06's vertical levels by 0.4 eV, and formation energies in both HSE06 and r²SCAN by 0.2, apart from two sites in Si₃N₄. Where we compared them, HSE06's gaps of such cells lay from about 1.5 eV under measured ones (SiO₂ and AlN) to about 1 over (Nb₂O₅), so whether a level near an edge is in a real film's gap isn't settled.", "check_against_measurements": "We found no measured level of an identified defect in an amorphous nitride. In HSE06, eleven vertical levels in amorphous oxides were 0.9 eV from measured absorption, photoemission and detrapping energies (root mean square), which misses our bar of 0.6, though an absorption also has the attraction that these leave out. The error in a change was 1.2 eV, against 2.1 for predicting none. HSE06's thermodynamic levels in two silicate glasses failed against redox potentials in melts: under 80% of pairs were in order, and changes were worse than predicting none. A melt compensates each charge and these cells don't, and the errors follow the defect's charge, by about 1 eV for each unit.", "warnings": ["Some of these results are doubtful; see the notes after them."], "definitions": "A level is the Fermi level at which two relaxed charges are equal in energy, whatever barrier lies between them. A vertical level keeps the atoms of its first charge, and has no attraction between electron and hole. Each method's edges are its own highest filled and lowest empty levels of the same cell with nothing added. They can be tail states, and they and the film's own traps can lie on the miscoordinated atoms that a fast quench leaves. U is the level at which a charge gains an electron less that at which it loses one. It is given only at sites where every carrier is on or beside the defect, so its mean needn't be the difference of the mean levels. A carrier counts as spread if under about half of it lies in a sphere of 15 atoms' volume. So small a cell can't hold a shallow, hydrogen-like state. A state with no unpaired electron is spin-restricted. Each method has its own state of each charge, which is the lowest that it found, except that one with a spread carrier has to be 0.7 eV lower to count, and one with a carrier trapped elsewhere 0.5 eV. Charges that weren't tried can be lower, as the film itself can trap further carriers. A bond is any contact within 0.45 Å of the covalent radii's sum that no third atom bridges at over 80°. Formation energies have the Fermi level at the method's own valence edge, and exchange atoms with H₂ molecules. They leave out what the glass itself gained, where undoing the defect shows a gain. An atom's spin or share is that in its Voronoi cell.", "charges_tried": ["+1", "0", "−1"], "site": "3 of 6", "place_angstrom": [9.55, 1.83, 5.83], "the_host_cells_atoms_by_number_of_bonds_in_r2scan": {"N": {"2": 1, "3": 19}, "O": {"2": 49, "3": 1}, "Si": {"4": 40}}, "structure_before_relaxing_made_from_the_r2scan_host": {"lattice_angstrom": [[11.6, 0.267, -0.137], [0.267, 11.379, 0.111], [-0.137, 0.111, 11.269]], "positions_angstrom": {"N1": [10.66, 8.31, 9.76], "N2": [6.32, 10.65, 8.86], "N3": [9.03, 11.58, 1.66], "N4": [0.38, 2.73, 5.43], "N5": [5.75, 4.04, 0.46], "N6": [9.39, 2.13, 3.01], "N7": [0.46, 5.58, 5.05], "N8": [8.71, 9.1, 3.46], "N9": [8.63, 5.84, 7.69], "N10": [0.14, 0.65, 1.58], "N11": [6.67, 2.21, 2.33], "N12": [10.75, 4.31, 6.97], "N13": [6.75, 9.85, 6.01], "N14": [4.08, 11.04, 10.7], "N15": [3.14, 1.03, 8.37], "N16": [11.04, 7.17, 7.24], "N17": [11.23, 8.55, 4.75], "N18": [7.51, 11.49, 4.0], "N19": [1.23, 5.93, 2.29], "N20": [3.11, 2.29, 5.88], "O21": [8.53, 3.52, 9.01], "O22": [10.58, 6.41, 0.52], "O23": [11.06, 1.41, 7.45], "O24": [10.73, 4.4, 2.2], "O25": [3.9, 9.74, 8.29], "O26": [10.17, 6.84, 2.97], "O27": [8.75, 8.47, 7.62], "O28": [2.94, 11.08, 1.73], "O29": [3.9, 3.63, 8.17], "O30": [2.16, 3.85, 3.79], "O31": [10.66, 10.77, 3.22], "O32": [3.96, 5.94, 7.03], "O33": [4.07, 2.56, 1.99], "O34": [8.33, 3.08, 0.31], "O35": [1.47, 10.13, 3.6], "O36": [3.3, 7.2, 0.8], "O37": [1.34, 1.04, 10.48], "O38": [1.55, 10.59, 7.69], "O39": [4.62, 1.1, 4.02], "O40": [4.81, 9.13, 1.45], "O41": [5.85, 6.69, 0.59], "O42": [3.05, 4.59, 0.67], "O43": [1.83, 1.27, 3.64], "O44": [1.87, 7.54, 6.35], "O45": [5.56, 0.97, 6.52], "O46": [10.76, 10.06, 7.71], "O47": [6.25, 8.66, 4.02], "O48": [3.63, 11.07, 6.06], "O49": [3.56, 2.44, 10.71], "O50": [9.65, 4.41, 4.5], "O51": [1.16, 6.38, 10.83], "O52": [8.02, 4.45, 2.36], "O53": [11.61, 11.2, 5.51], "O54": [8.81, 10.16, 10.03], "O55": [7.75, 1.23, 9.98], "O56": [11.31, 10.87, 10.62], "O57": [6.25, 4.62, 7.84], "O58": [5.22, 0.18, 1.65], "O59": [1.4, 2.96, 7.97], "O60": [4.95, 8.57, 10.26], "O61": [7.26, 5.57, 10.06], "O62": [10.77, 5.58, 9.39], "O63": [6.6, 7.23, 6.44], "O64": [3.04, 6.22, 4.48], "O65": [4.67, 5.67, 9.63], "O66": [4.3, 8.2, 5.75], "O67": [10.1, 9.19, 1.02], "O68": [8.22, 11.56, 7.68], "O69": [10.29, 2.01, 10.48], "O70": [8.93, 7.15, 5.3], "Si71": [2.94, 1.07, 10.08], "Si72": [4.12, 3.39, 0.61], "Si73": [5.16, 1.51, 2.57], "Si74": [10.22, 0.91, 2.2], "Si75": [3.32, 6.95, 5.93], "Si76": [3.11, 10.95, 7.59], "Si77": [11.1, 5.98, 1.97], "Si78": [7.33, 9.91, 4.32], "Si79": [1.48, 0.11, 2.59], "Si80": [4.7, 5.01, 8.13], "Si81": [7.89, 1.13, 2.8], "Si82": [7.65, 4.85, 8.64], "Si83": [8.73, 2.47, 10.25], "Si84": [4.25, 1.02, 5.56], "Si85": [11.66, 11.25, 7.12], "Si86": [5.82, 5.58, 10.8], "Si87": [10.34, 5.67, 7.84], "Si88": [4.74, 7.85, 0.46], "Si89": [5.88, 8.44, 5.6], "Si90": [10.32, 8.54, 8.07], "Si91": [9.41, 10.02, 2.23], "Si92": [8.19, 7.19, 6.76], "Si93": [10.2, 9.68, 10.7], "Si94": [9.71, 7.88, 4.1], "Si95": [9.41, 3.85, 3.0], "Si96": [1.88, 2.52, 4.67], "Si97": [2.24, 5.98, 0.85], "Si98": [0.07, 2.6, 7.14], "Si99": [2.92, 2.53, 7.57], "Si100": [11.06, 4.46, 5.28], "Si101": [11.49, 0.99, 10.96], "Si102": [11.18, 6.78, 10.39], "Si103": [7.14, 3.5, 1.34], "Si104": [1.76, 5.41, 3.88], "Si105": [6.72, 11.09, 7.17], "Si106": [0.36, 7.08, 5.94], "Si107": [4.88, 10.02, 9.55], "Si108": [7.88, 11.23, 9.26], "Si109": [11.73, 10.12, 4.33], "Si110": [4.36, 10.63, 1.11], "H111": [9.55, 1.83, 5.83]}}, "gap_in_hse06_ev": 5.06, "gap_in_r2scan_ev": 4.09, "levels": [{"charges": "+1/0", "above_valence_edge_in_hse06_ev": 2.63, "below_conduction_edge_in_hse06_ev": 2.43, "above_valence_edge_in_r2scan_ev": 1.81, "notes_on_hse06": ["Here a carrier lies mainly on the film's atoms beyond the defect's first neighbours at charge 0, in a trap that the film has anyway or that the defect made."]}, {"charges": "0/−1", "above_valence_edge_in_hse06_ev": 2.72, "below_conduction_edge_in_hse06_ev": 2.35, "above_valence_edge_in_r2scan_ev": 2.12, "notes_on_hse06": ["Here a carrier lies mainly on the film's atoms beyond the defect's first neighbours at charge 0, in a trap that the film has anyway or that the defect made."]}], "states_in_hse06": [{"charge": "+1", "unpaired_electrons": 0, "carriers": "on or beside the defect", "lowest_of_the_charges_tried_at_fermi_levels": "below 2.63 eV", "formation_energy_in_hse06_ev": -2.93, "formation_energy_in_r2scan_ev": -2.18, "correction_included_in_hse06_ev": 0.36, "bonds_of_the_added_H": "N at 1.01 Å", "unpaired_electrons_tried_in_either_method": [0], "starts": {"HSE06": 1, "r²SCAN": 25}, "largest_force_ev_per_angstrom": 0.045, "relaxed_positions_of_atoms_that_moved_over_0.15_angstrom": {"H111": [6.8, 0.65, 4.64]}}, {"charge": "0", "unpaired_electrons": 1, "carriers": "some trapped elsewhere in the film", "lowest_of_the_charges_tried_at_fermi_levels": "above 2.63 eV and below 2.72 eV", "formation_energy_in_hse06_ev": -0.3, "formation_energy_in_r2scan_ev": -0.37, "bonds_of_the_added_H": "N at 1.01 Å", "atoms_with_most_spin": [{"atom": "Si91", "spin": 0.67, "from_the_added_atom_angstrom": 4.1, "bonds": "O at 1.65, N at 1.72, N at 1.75 Å"}], "other_minima": [{"uncorrected_energy_over_this_in_hse06_ev": 1.48, "unpaired_electrons": 1}], "unpaired_electrons_tried_in_either_method": [1], "starts": {"HSE06": 2, "r²SCAN": 27}, "largest_force_ev_per_angstrom": 0.032, "relaxed_positions_of_atoms_that_moved_over_0.15_angstrom": {"N3": [9.04, 11.51, 1.8], "N8": [8.79, 9.24, 3.48], "O31": [10.75, 11.19, 3.77], "O35": [1.45, 10.02, 3.48], "O38": [1.59, 10.58, 8.16], "O53": [12.25, 10.97, 5.74], "Si74": [10.22, 0.78, 2.39], "Si85": [11.82, 11.18, 7.26], "Si91": [8.8, 9.8, 1.82], "H111": [6.7, 0.69, 4.65]}}, {"charge": "−1", "unpaired_electrons": 0, "lowest_of_the_charges_tried_at_fermi_levels": "above 2.72 eV", "formation_energy_in_hse06_ev": 2.42, "formation_energy_in_r2scan_ev": 1.75, "correction_included_in_hse06_ev": 0.32, "bonds_of_the_added_H": "Si at 1.46 Å", "unpaired_electrons_tried_in_either_method": [0], "starts": {"HSE06": 1, "r²SCAN": 20}, "largest_force_ev_per_angstrom": 0.026, "relaxed_positions_of_atoms_that_moved_over_0.15_angstrom": {"N3": [9.38, 11.58, 2.01], "N6": [9.29, 2.35, 2.97], "N8": [8.87, 9.27, 3.68], "N11": [6.73, 2.14, 2.14], "N17": [11.38, 8.46, 4.9], "N18": [7.4, 11.6, 3.93], "O23": [11.01, 1.37, 7.29], "O24": [10.66, 4.54, 2.22], "O26": [10.21, 6.98, 3.0], "O31": [11.18, 9.85, 2.75], "O32": [4.09, 5.88, 6.91], "O35": [1.62, 10.33, 3.91], "O37": [1.26, 0.91, 10.42], "O38": [1.57, 10.7, 7.2], "O39": [4.69, 1.37, 4.06], "O43": [1.97, 1.4, 3.57], "O44": [1.97, 7.43, 6.5], "O45": [5.63, 1.15, 6.54], "O46": [10.92, 10.02, 7.79], "O48": [3.86, 11.11, 6.06], "O52": [7.9, 4.56, 2.32], "O53": [11.18, 11.0, 5.39], "O54": [8.78, 10.17, 9.87], "O56": [11.19, 10.79, 10.83], "O58": [5.13, 0.09, 1.77], "O67": [9.59, 9.1, 0.89], "Si74": [10.43, 1.18, 2.47], "Si85": [11.59, 11.21, 6.93], "Si91": [9.63, 9.94, 2.29], "Si93": [10.04, 9.64, 10.71], "Si94": [9.83, 7.96, 4.22], "Si95": [9.31, 4.02, 2.99], "Si106": [0.46, 7.01, 6.05], "Si109": [11.8, 9.99, 4.25], "H111": [11.13, 0.87, 3.71]}}], "notes_on_the_results": {"warnings": ["HSE06 often shares a hole between two O in silica, as at five of our six sites of Al there, where spin resonance finds it on one."]}}